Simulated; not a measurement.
{"material": "amorphous Sb₃₄Ge₃₂Te₃₄", "family": "selector and phase-change alloys", "design": {"base": "Ge", "second": "Sb", "second_percent": 34, "third": "Te", "third_percent": 34, "fourth": null, "fourth_percent": 0}, "nominal_atomic_percent": {"Ge": 32.0, "Sb": 34.0, "Te": 34.0}, "method": "One cell of this glass, which learned potentials quenched from the melt and DFT then relaxed. One cell's values scatter about the glass's. The melts were cooled under a load, which was chosen to bring six trial glasses near their measured densities. So fast a quench leaves more disorder than a real glass has, and the composition may really crystallise or unmix. The cells were relaxed in r²SCAN+rVV10 at one k-point, without spin, first by VASP and then more tightly by our DFT code, which moved this cell's atoms by up to 0.11 Å. The density, the neighbours, the spectrum and HSE06's levels are our DFT code's, of the cells as it left them. The moduli, the formation energy and any dielectric constant are VASP's, of the cells as VASP had left them. A cell counts as relaxed if no force is over 0.15 eV/Å. A learned potential proposes how the ions follow a strain or a field, and directions in which it slides are pinned. That can leave one cell's modulus a fifth too high. The moduli are Voigt's averages, an upper bound. Neighbours are counted within 0.4 Å of the sum of their covalent radii but not across four-membered rings, and their means are over the atoms. The mean bond length averages each kind of bond's median. The formation energy is from the elements' crystals and molecules, whose runs had their own cutoff and k-meshes, with no correction. The electrons' responses are plain r²SCAN's. The spectrum is our DFT code's, of independent electrons on a 2×2×2 mesh, with the empty bands raised by HSE06's shift. Tauc's line is fitted where α is 100,000 to 400,000 per cm. The index is at 1550 nm, from that spectrum alone. The index leaves out the defects' absorption, below the Tauc gap or under 0.25 eV in r²SCAN. A nearly gapless cell's index can be a fifth from the others'. In plain r²SCAN this cell's gap is 0.32 eV at Γ, but 0.01 eV on the spectrum's mesh, so a gap at Γ overstates its band gap.", "check_against_measurements": {"summary": "Against measurements on chalcogenide films and glasses, this method's mean error, and its root-mean-square error in a change, were: density 3% low and 4% (32 cases, and 1 with no value); Young's modulus 14% low and 20% (32 cases); index 7% high and 11% (18 cases); dielectric constant κ 4% high and 24% (8 cases, and 2 with no value); Tauc gap 22% low and 29% (27 cases). Over amorphous materials of all sorts, they were 1% high and 2% for 50 bond lengths, and 1% high and 13% for 53 coordination numbers. Between like materials the Tauc gap did no better than predicting no change. There were too few cases to judge dielectric constant κ. No formation energy or thermal conductivity was compared. The check didn't have our DFT code's relaxation, spectra and levels, so the errors with those are untested.", "properties": {"density": {"bar": "met", "least_change_taken_as_resolved": "10%"}, "Young's modulus": {"bar": "missed, with an error in a change of 20%, against a bar of 13% and 44% for predicting no change", "least_change_taken_as_resolved": "22%"}, "refractive index": {"bar": "missed, with an error in a change of 11%, against a bar of 3.5% and 22% for predicting no change", "least_change_taken_as_resolved": "13%"}, "mean bond length": {"bar": "missed, with an error in a change of 2.7% among films, against a bar of 2% and 22% for predicting no change", "least_change_taken_as_resolved": "4%"}, "mean coordination number": {"bar": "missed, with an error in a change of 13% (15% among films), against a bar of 10% and 69% for predicting no change", "least_change_taken_as_resolved": "17%"}}, "failed": {"Tauc gap, between like materials": "an error in a change of 29%, against a bar of 9% and 24% for predicting no change"}}, "atoms_in_the_cell": {"Ge": 32, "Sb": 34, "Te": 34}, "density_g_per_cm3": 5.621, "youngs_modulus_gpa": null, "mean_coordination": 3.12, "mean_bond_length_angstrom": 2.737, "formation_energy_ev_per_atom": 0.094, "refractive_index": 4.942, "tauc_gap_ev": 0.373, "bulk_modulus_gpa": null, "shear_modulus_gpa": null, "hse06_gap_between_levels_at_gamma_ev": 0.464, "failures": ["It gave no response to a field. As VASP had left it, its gap in r²SCAN is under 0.25 eV, which is too narrow for a finite field."], "structure_from_the_learned_potential": {"cubic_cell_side_angstrom": 14.693, "positions_angstrom": {"Ge": [[14.621, 3.549, 2.857], [3.899, 5.893, 9.292], [11.895, 3.884, 11.524], [8.74, 11.026, 3.85], [3.782, 2.974, 3.086], [4.886, 2.161, 6.449], [11.945, 11.461, 12.033], [14.345, 1.402, 10.021], [14.339, 9.873, 14.112], [0.948, 14.362, 3.054], [13.343, 7.086, 11.755], [8.283, 3.644, 5.95], [12.387, 9.58, 5.441], [7.938, 12.727, 12.999], [11.404, 3.388, 4.817], [13.136, 3.849, 13.694], [0.742, 0.341, 7.913], [4.618, 4.278, 4.993], [10.987, 7.207, 12.48], [9.301, 7.388, 6.514], [0.543, 3.73, 10.296], [14.544, 1.828, 13.951], [2.083, 9.686, 14.253], [1.412, 4.819, 6.388], [7.842, 3.451, 2.5], [11.176, 6.818, 0.19], [14.423, 8.226, 5.028], [2.305, 4.088, 8.601], [0.682, 2.861, 5.07], [11.444, 4.397, 0.728], [9.66, 10.309, 9.131], [5.279, 10.796, 0.638]], "Sb": [[2.47, 2.262, 14.037], [4.087, 11.911, 2.784], [8.315, 0.096, 7.346], [2.576, 9.363, 2.176], [6.26, 10.777, 6.987], [5.746, 4.877, 14.111], [14.555, 14.49, 12.147], [12.575, 5.211, 3.059], [13.948, 12.419, 0.336], [7.919, 10.97, 0.341], [2.097, 4.552, 12.288], [8.644, 4.355, 14.627], [5.181, 9.398, 11.73], [13.201, 5.37, 9.746], [6.218, 0.014, 5.343], [6.416, 5.384, 10.192], [13.874, 11.11, 8.269], [9.554, 5.107, 11.704], [12.525, 8.761, 1.445], [9.194, 1.787, 4.244], [8.018, 1.257, 11.504], [0.05, 5.982, 13.765], [10.148, 14.013, 12.3], [0.857, 12.317, 4.979], [4.894, 7.407, 7.323], [6.511, 14.392, 9.567], [10.379, 14.044, 2.042], [2.59, 1.129, 4.563], [12.766, 12.242, 5.835], [3.256, 7.637, 12.994], [2.014, 7.5, 10.291], [0.072, 7.265, 2.545], [3.731, 9.502, 9.081], [3.06, 6.452, 5.158]], "Te": [[10.332, 1.06, 14.52], [1.315, 12.71, 9.139], [11.175, 11.688, 0.707], [2.61, 0.231, 11.929], [1.681, 9.582, 6.064], [8.721, 6.946, 1.071], [2.105, 4.456, 1.665], [5.376, 3.213, 11.881], [7.286, 11.838, 10.543], [11.72, 1.73, 10.083], [6.912, 2.912, 8.079], [6.933, 5.355, 4.333], [9.909, 9.559, 11.976], [14.596, 10.896, 2.718], [13.195, 1.734, 5.927], [10.401, 4.771, 6.981], [6.909, 6.979, 12.491], [4.482, 12.947, 6.736], [11.457, 8.561, 7.75], [7.825, 7.866, 8.779], [13.812, 1.247, 1.764], [3.252, 1.596, 8.558], [6.387, 9.734, 4.328], [11.649, 12.434, 9.497], [7.626, 13.21, 2.17], [10.655, 8.537, 3.802], [13.934, 6.204, 6.638], [14.092, 9.606, 11.441], [2.499, 13.63, 1.062], [6.272, 14.687, 13.335], [3.727, 11.574, 13.262], [8.9, 11.944, 6.578], [5.083, 8.235, 1.087], [5.711, 2.066, 1.63]]}}, "structure_relaxed_by_dft": {"cubic_cell_side_angstrom": 14.723, "positions_angstrom": {"Ge": [[14.695, 3.566, 2.825], [3.862, 5.827, 9.389], [11.884, 3.939, 11.621], [8.946, 11.15, 3.862], [3.785, 3.073, 3.115], [4.753, 2.046, 6.379], [11.991, 11.6, 12.034], [14.264, 1.429, 9.951], [14.321, 9.871, 14.084], [0.988, 14.449, 3.056], [13.414, 7.137, 11.76], [8.279, 3.559, 6.136], [12.405, 9.607, 5.42], [7.991, 12.784, 13.012], [11.245, 3.419, 4.796], [13.183, 3.935, 13.756], [0.662, 0.334, 7.864], [4.642, 4.308, 5.056], [11.033, 7.272, 12.529], [9.259, 7.355, 6.637], [0.446, 3.747, 10.215], [14.577, 1.907, 13.951], [2.072, 9.694, 14.224], [1.444, 4.94, 6.371], [7.971, 3.213, 2.663], [11.165, 6.891, 0.212], [14.473, 8.283, 4.952], [2.256, 4.099, 8.566], [0.613, 2.987, 5.089], [11.556, 4.511, 0.815], [9.608, 10.21, 9.281], [5.366, 10.815, 0.544]], "Sb": [[2.485, 2.229, 13.966], [4.183, 11.852, 2.726], [8.107, 14.722, 7.515], [2.69, 9.357, 2.112], [6.348, 10.566, 6.794], [5.836, 4.718, 14.207], [14.461, 14.612, 12.151], [12.709, 5.265, 3.141], [14.131, 12.448, 0.301], [8.02, 11.069, 0.308], [2.058, 4.492, 12.199], [8.819, 4.219, 0.024], [5.195, 9.34, 11.73], [13.125, 5.39, 9.782], [6.124, 14.584, 5.427], [6.379, 5.263, 10.259], [13.83, 11.195, 8.236], [9.526, 5.13, 11.861], [12.478, 8.844, 1.465], [9.096, 1.545, 4.638], [7.895, 1.268, 11.446], [0.139, 6.001, 13.74], [10.132, 14.012, 12.079], [0.88, 12.388, 4.967], [4.941, 7.331, 7.418], [6.241, 14.322, 9.723], [10.443, 14.489, 1.868], [2.525, 1.262, 4.584], [12.809, 12.285, 5.772], [3.201, 7.626, 12.937], [1.985, 7.562, 10.256], [14.701, 7.296, 2.421], [3.78, 9.482, 9.07], [3.181, 6.582, 5.214]], "Te": [[10.474, 1.155, 14.165], [1.282, 12.757, 9.106], [11.384, 11.988, 1.024], [2.514, 0.14, 11.921], [1.752, 9.657, 5.915], [8.726, 6.854, 1.132], [2.153, 4.476, 1.601], [5.329, 3.132, 11.93], [7.186, 11.82, 10.643], [11.647, 1.827, 10.093], [6.719, 2.863, 8.118], [7.038, 5.201, 4.38], [9.968, 9.665, 12.106], [0.1, 10.923, 2.675], [13.14, 1.812, 5.896], [10.364, 4.766, 7.12], [6.799, 6.879, 12.564], [4.488, 12.694, 6.825], [11.437, 8.603, 7.742], [8.102, 7.795, 9.055], [13.827, 1.255, 1.753], [3.164, 1.571, 8.55], [6.568, 9.772, 4.073], [11.664, 12.493, 9.479], [7.793, 13.302, 2.108], [10.651, 8.522, 3.804], [14.098, 6.445, 6.791], [14.12, 9.678, 11.402], [2.622, 13.731, 1.126], [6.426, 0.061, 13.528], [3.74, 11.571, 13.25], [8.884, 11.956, 6.648], [5.197, 8.252, 0.929], [5.719, 2.007, 1.781]]}}, "structure_as_vasp_had_left_it": {"cubic_cell_side_angstrom": 14.73, "positions_angstrom": {"Ge": [[14.707, 3.561, 2.808], [3.876, 5.825, 9.385], [11.88, 3.947, 11.62], [8.952, 11.14, 3.853], [3.803, 3.085, 3.107], [4.758, 2.04, 6.371], [11.998, 11.606, 12.037], [14.256, 1.429, 9.951], [14.328, 9.89, 14.084], [0.997, 14.449, 3.06], [13.423, 7.148, 11.755], [8.279, 3.571, 6.147], [12.408, 9.616, 5.426], [7.999, 12.78, 13.017], [11.244, 3.445, 4.83], [13.186, 3.937, 13.754], [0.648, 0.332, 7.863], [4.653, 4.321, 5.057], [11.041, 7.287, 12.527], [9.262, 7.36, 6.649], [0.447, 3.746, 10.209], [14.575, 1.903, 13.96], [2.073, 9.688, 14.233], [1.454, 4.949, 6.366], [7.982, 3.23, 2.669], [11.18, 6.922, 0.207], [14.48, 8.295, 4.963], [2.265, 4.095, 8.561], [0.623, 2.997, 5.078], [11.566, 4.539, 0.807], [9.609, 10.235, 9.275], [5.38, 10.78, 0.561]], "Sb": [[2.486, 2.209, 13.967], [4.204, 11.837, 2.745], [8.127, 14.723, 7.512], [2.673, 9.353, 2.125], [6.353, 10.552, 6.796], [5.828, 4.7, 14.236], [14.435, 14.614, 12.159], [12.715, 5.261, 3.152], [14.172, 12.483, 0.286], [8.04, 11.053, 0.309], [2.063, 4.489, 12.201], [8.835, 4.244, 0.045], [5.196, 9.347, 11.721], [13.129, 5.394, 9.772], [6.15, 14.585, 5.414], [6.397, 5.26, 10.273], [13.808, 11.214, 8.235], [9.518, 5.144, 11.87], [12.507, 8.865, 1.48], [9.099, 1.554, 4.637], [7.888, 1.268, 11.464], [0.14, 6.007, 13.745], [10.15, 14.049, 12.121], [0.884, 12.397, 4.987], [4.958, 7.336, 7.411], [6.249, 14.322, 9.717], [10.448, 14.47, 1.903], [2.542, 1.267, 4.578], [12.799, 12.303, 5.757], [3.208, 7.615, 12.945], [1.987, 7.559, 10.256], [14.723, 7.289, 2.435], [3.774, 9.491, 9.059], [3.187, 6.598, 5.2]], "Te": [[10.388, 1.187, 14.232], [1.266, 12.759, 9.115], [11.4, 12.016, 0.939], [2.489, 0.101, 11.929], [1.753, 9.668, 5.937], [8.739, 6.897, 1.135], [2.167, 4.471, 1.576], [5.318, 3.129, 11.943], [7.197, 11.814, 10.639], [11.635, 1.835, 10.086], [6.716, 2.865, 8.128], [7.051, 5.23, 4.388], [9.966, 9.677, 12.108], [0.095, 10.943, 2.676], [13.158, 1.822, 5.898], [10.361, 4.771, 7.166], [6.791, 6.874, 12.594], [4.5, 12.693, 6.818], [11.449, 8.613, 7.754], [8.101, 7.794, 9.07], [13.823, 1.244, 1.753], [3.162, 1.557, 8.546], [6.578, 9.749, 4.072], [11.638, 12.52, 9.481], [7.784, 13.292, 2.116], [10.659, 8.515, 3.809], [14.106, 6.446, 6.796], [14.133, 9.694, 11.393], [2.646, 13.728, 1.136], [6.401, 0.033, 13.523], [3.759, 11.561, 13.268], [8.897, 11.951, 6.639], [5.177, 8.214, 0.95], [5.739, 2.009, 1.77]]}}, "notes_on_the_results": {"why_null": "Values of youngs_modulus_gpa, bulk_modulus_gpa and shear_modulus_gpa that aren't known to be sound are left out."}, "run_times": ["melt and quench on a learned NEP in LAMMPS, and an anneal on PET-MAD-S 1.6, 6 runs (100 atoms): 1,160 to 1,261 s each on 4 vCPUs (AMD EPYC).", "r²SCAN+rVV10 relaxation in our DFT code, 6 runs (100 atoms): 55 to 118 s each on 8 vCPUs (AMD EPYC).", "r²SCAN optical spectrum and HSE06 levels in our DFT code, 6 runs (100 atoms): 119 to 208 s each on 16 vCPUs (AMD EPYC)."]}